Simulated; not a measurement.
{"formula": "Ag5Al2", "space_group": "C2/m", "property": "optical response and colour of a metal", "method": {"name": "r²SCAN", "program": "dft", "known_error": "In our tests on 21 metals, its reflectance near 633 nm missed the measured one by 4 percentage points in the median, but by 19 to 28 in copper, TiN and AuAl₂, and in an earlier test by 38 in VN."}, "notes": ["The spectrum is that of independent particles, without local fields or spin–orbit coupling. The free electrons' damping isn't calculated, but taken as 0.1 eV. The transitions between bands are smeared by 0.1 eV, and their lifetimes, which would smooth peaks and dips, are left out.", "A reflectance is a flat surface's at normal incidence, and the colour is that of its mirror reflection in daylight. They and ε are means over polarisations. The film is free-standing and has that mean ε, and the sunlight is AM1.5G. The sphere is far smaller than the wavelength, and a value for a range is a mean over photon energy.", "r²SCAN puts the filled d bands of Ag too high, so any transitions from them begin too low, in a true metal by some tenths of an eV.", "The lowest plasmon is taken as the first energy at which ε₁ rises through zero with an ε₂ under 2, or under 5 if that zero is sharp."], "caution": "The crystal's structure or ground state is in some doubt; see the notes after the results.", "structure": {"cell": {"a": 8.767, "b": 4.143, "c": 6.509, "beta": 100.75}, "sites": [["Ag", "2a", 0, 0, 0], ["Ag", "4i", 0.145, 0, 0.4315], ["Ag", "4i", 0.4274, 0, 0.2705], ["Al", "4i", 0.2816, 0, 0.8485]], "relaxed_in": "r²SCAN", "starting_structure": "a calculated one from the Alexandria database"}, "values": {"unscreened_plasma_energy_of_free_electrons_eV": 7.88, "least_unscreened_plasma_energy_over_polarisations_eV": 7.77, "polarisation_of_plasmon_and_onset": "none, as they are those of the mean ε", "lowest_plasmon_eV": null, "interband_onset_eV": null, "reflectance_percent": {"450 nm": 64, "550 nm": 68, "633 nm": 69, "650 nm": 70}, "permittivity_at_633_nm": {"ε1": -12, "ε2": 14}, "interband_ε2": {"0.5 eV": 42, "0.75 eV": 26, "1 eV": 16, "1.25 eV": 13, "1.5 eV": 12, "2 eV": 14, "3 eV": 8.8, "5 eV": 3.5}, "plasmonic_quality_−ε1/ε2_at_633_nm": 0.87, "colour_CIELAB": {"L*": 86, "a*": 0, "b*": 3, "C*": 3}, "sunlight_absorbed_by_an_opaque_piece_percent": 23, "daylight_through_a_10_nm_film_percent": 28, "width_of_hyperbolic_range_eV": 0.0, "absorption_of_a_small_sphere_in_water_um2_per_um3": {"400 to 700 nm": 19, "700 to 1350 nm": 3.1}, "mean_interband_ε2_from_800_to_2500_nm": 19}, "ground_state": {"method": "r²SCAN", "program": "dft", "energy_above_hull_meV_per_atom": 29, "magnetic_order": "none"}, "notes_on_the_results": {"notes": ["The free electrons' plasma energy is 7.88 eV (8.0 along b, 7.9 at 12° from a and 7.8 at 23° from c). The mean ε₁ first rises through zero at 8.95 eV, but with an ε₂ of 2.1 that is too damped to count as a plasmon. With such a loss a zero counts only if its width is under a fifth of its energy, and this one's width is more than that energy. The mean ε has no plasmon up to 21 eV.", "The mean ε₂ of the transitions between bands is already over 1 at 0.3 eV, the lowest energy that is looked at, so no onset is given.", "At 633 nm, depending on the polarisation, the reflectance runs from 67 to 72%, a contrast of 4 points by the unrounded values.", "The absorption of a small sphere of it in water has no strong, clear peak between 0.5 and 5 eV, but rises to 131 μm² per μm³ by 5 eV. The sphere's plasmon needs ε₁ near −3.5 and a small ε₂.", "The remaining notes are on the crystal's structure and ground state.", "Another structure of this formula, one from Alexandria in space group C2/c, lies 8 meV per atom below the crystal."]}, "run_times": {"this_property": ["r²SCAN single point with independent-particle optics (7 atoms, 576 k-points, 88 bands, k·p interpolation between the k-points): 86 s on 4 vCPUs (AMD EPYC)."]}}